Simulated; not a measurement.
{"formula": "LiNbO2", "space_group": "P6_3/mmc", "property": "refractive index and optical absorption", "method": {"name": "r²SCAN by independent particles, moved to HSE06's gap, without excitons, local fields, phonons or spin–orbit coupling", "program": "dft", "known_error": "In our tests on 54 crystals with direct gaps over 1.2 eV, it missed the refractive index measured below the gap by 3% on average, while Abbe numbers were about a quarter too high, and absorption near the edge was often only half the measured."}, "notes": ["The onsets share the error of HSE06's gap. In our tests on 25 oxides of early transition metals to which it gave 2 to 4 eV, HSE06 missed the measured gap, mostly an edge of absorption, by 0.4 eV on average, and was usually too wide.", "The remaining notes are on the crystal's structure and ground state.", "The gap in r²SCAN is typically 20 to 30% too narrow, by our tests."], "caution": "Some of these results are doubtful; see the notes after them.", "values": {"refractive_index_at_long_wavelengths": 2.79, "electronic_permittivity": 7.76, "refractive_index_at_589_nm": 3.13, "refractive_index_at_589_nm_by_polarisation": {"across c": 3.52, "along c": 2.16}, "birefringence_at_long_wavelengths": 0.954, "birefringence_at_589_nm": 1.36, "abbe_number": null, "onset_of_direct_absorption_at_1_per_μm_eV": 2.41, "onset_above_band_gap_eV": 0.0, "onset_of_direct_absorption_at_10_per_μm_eV": 2.64, "direct_absorption_at_589_nm_per_μm": 0, "efficiency_of_an_ideal_solar_cell_0.5_μm_thick_by_direct_absorption_percent": 14.3}, "structure": {"cell": {"a": 2.903, "c": 10.436}, "sites": [["Li", "2a", 0, 0, 0], ["Nb", "2c", "1/3", "2/3", 0.25], ["O", "4f", "1/3", "2/3", 0.6232]], "relaxed_in": "r²SCAN", "starting_structure": "a measured one from the Crystallography Open Database"}, "ground_state": {"method": "r²SCAN", "program": "dft", "energy_above_hull_meV_per_atom": 0, "magnetic_order": "none"}, "notes_on_the_results": {"notes": ["Every transition is moved up by 0.56 eV, which makes the least direct gap 2.41 eV, as in HSE06. That is also its band gap.", "The transition across r²SCAN's least direct gap, at Γ, is allowed: its Kane energy 2|p|²/m is 3.0 eV, as a mean over polarisations (4.5 across c and 0.00 along c). That is summed over the 2 transitions within about 0.03 eV of the lowest.", "Some polarisation reaches 1 per μm at 2.41 eV, and at 2.92 eV all of them do, a spread of 0.52 eV. By axis, it is first reached at 2.41 eV across c and 2.92 eV along c.", "Up to 9 eV, the mean ε₂, smoothed, has peaks of 15 at 4.4 eV and 6.1 at 6.1 eV.", "The mean index rises by 0.4704 from 656 to 486 nm, for an Abbe number of 4.5, which doesn't count, since the crystal absorbs at or near those wavelengths.", "Sunlight (AM1.5G) offers 7.4 mA/cm² above the band gap of 2.41 eV, of which a film 500 nm thick on a mirror, with no reflection at its front, absorbs 7.4. With only the radiative loss of a perfect absorber with that gap, a film's efficiency would be 14.3%.", "Spin–orbit coupling, which is left out, narrows the band gap by 0.05 eV, and may move the onsets by as much."]}, "run_times": {"this_property": ["HSE06 single point with band energies (8 atoms, 192 k-points, bands at 2 k-points): 14 s on 16 vCPUs (AMD EPYC).", "r²SCAN single point with independent-particle optics, 2 runs (8 atoms, 300 k-points): 3 s (1 k-point for the optics, 22 empty bands) and 93 s (30 empty bands) on 4 vCPUs (AMD EPYC).", "Together these used 10 vCPU-minutes."]}}